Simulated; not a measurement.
{"material": "amorphous Zr₀.₇La₀.₃O₁.₈₅ on monolayer MoS₂", "family": "amorphous insulators on monolayer channels", "design": {"channel": "MoS2", "host": "Zr", "guest": "La", "share": 0.3, "nitrogen": 0}, "what": "one cell of amorphous Zr₀.₇La₀.₃O₁.₈₅", "formula": "La10Zr24O63", "method": "Quenched from the melt with the learned potential PET-MAD, which also gave the vibrations, and relaxed with its cell in r²SCAN (our DFT code). The gap with vibrations is from one snapshot, so its difference from the gap at rest is noisy. A gap is at Γ. It passes over one filled level for every 20 anions, and up to as many empty ones that are spread over fewer than ten atoms. The optical permittivity is from r²SCAN in VASP.", "check_against_measurements": {"summary": "This method failed its check, against 20 barriers for holes by photoemission on MoS₂ and WS₂ of one or more layers. A change of insulator was 1.31 eV off (root mean square), where 0.5 was allowed and predicting no change gives 1.28. The values were 1.0 eV off, and the worst, one each of TiO₂ and ZnO, 2.5 eV. Three changes of channel on silica were 0.95 eV off, against 0.57. Six conduction edges by internal photoemission were from 0.4 eV too low to 1.4 eV too high. These figures are from before hydrogen was tethered to the anions in the melt. The channel's gap, which the barrier for electrons subtracts, is unchecked, as are the density, the permittivity and the bonds.", "properties": {}}, "caveats": ["By our own rule, a cell is partly crystallised if its cations' strongest Bragg peak is over half a perfect crystal's. Glassy ones have 0.15 to 0.4 of it, and some lie between.", "The hybrid's gaps of these glasses can miss those of real films by about 2 eV either way. Silica's is 9.9 eV against a measured 8.9 (Afanas'ev and Stesmans, 2000)."], "quench_ps": 13.8, "partly_crystallised": false, "density_g_cm3": 5.699, "optical_permittivity_zz": 4.581, "gap_ev": {"r2scan": 4.104, "hse06": 5.182, "dielectric_dependent_pbe0": 5.647, "dielectric_dependent_pbe0_with_vibrations": 5.363}, "cations": {"La": {"anions_around": 7.5, "median_bond_angstrom": 2.487}, "Zr": {"anions_around": 6.292, "median_bond_angstrom": 2.133}}, "largest_force_left_ev_angstrom": 0.061, "structure_from_learned_potential": {"lattice_angstrom": [[11.005, 0.0, 0.0], [0.0, 11.005, 0.0], [0.0, 0.0, 11.005]], "sites_fractional": [["Zr", 0.6818, 0.7008, 0.9781], ["O", 0.6564, 0.298, 0.2257], ["Zr", 0.2393, 0.6362, 0.6461], ["O", 0.4111, 0.7323, 0.6514], ["O", 0.6295, 0.7594, 0.4471], ["O", 0.6547, 0.8146, 0.1318], ["La", 0.4873, 0.9631, 0.1182], ["La", 0.4122, 0.8234, 0.4472], ["Zr", 0.0019, 0.0915, 0.8589], ["Zr", 0.0987, 0.3337, 0.6335], ["Zr", 0.6358, 0.6731, 0.2706], ["Zr", 0.4774, 0.0862, 0.6077], ["Zr", 0.9623, 0.6002, 0.1424], ["O", 0.2538, 0.4417, 0.7183], ["O", 0.3155, 0.3687, 0.2817], ["O", 0.7771, 0.991, 0.3524], ["O", 0.755, 0.36, 0.7477], ["O", 0.9769, 0.9587, 0.9849], ["La", 0.8358, 0.9203, 0.1433], ["O", 0.5935, 0.5101, 0.3311], ["O", 0.4392, 0.3803, 0.9251], ["O", 0.5463, 0.7011, 0.8511], ["O", 0.1001, 0.7401, 0.1588], ["O", 0.6033, 0.5893, 0.0976], ["Zr", 0.2907, 0.7158, 0.1647], ["O", 0.6879, 0.3811, 0.9703], ["Zr", 0.9388, 0.6374, 0.557], ["O", 0.2694, 0.8925, 0.2785], ["O", 0.8725, 0.4255, 0.1093], ["Zr", 0.7285, 0.9077, 0.5228], ["O", 0.9046, 0.2382, 0.9714], ["O", 0.1546, 0.1589, 0.2735], ["O", 0.849, 0.0444, 0.557], ["O", 0.6812, 0.0756, 0.1519], ["O", 0.1942, 0.366, 0.9661], ["Zr", 0.405, 0.8151, 0.8288], ["O", 0.0771, 0.9936, 0.4802], ["O", 0.3392, 0.0886, 0.0612], ["O", 0.0909, 0.5041, 0.5308], ["O", 0.7825, 0.5991, 0.8472], ["Zr", 0.5931, 0.3145, 0.8184], ["O", 0.6321, 0.1621, 0.9329], ["O", 0.3502, 0.9752, 0.7234], ["O", 0.476, 0.2429, 0.4834], ["La", 0.1612, 0.9841, 0.1119], ["O", 0.8626, 0.725, 0.0491], ["O", 0.7377, 0.2358, 0.4581], ["La", 0.9605, 0.764, 0.8584], ["O", 0.7572, 0.8679, 0.8951], ["O", 0.5151, 0.9451, 0.9061], ["Zr", 0.3118, 0.19, 0.3594], ["O", 0.6339, 0.1646, 0.6886], ["O", 0.5674, 0.0068, 0.4582], ["O", 0.326, 0.5592, 0.0814], ["O", 0.072, 0.9358, 0.7664], ["O", 0.9726, 0.2508, 0.5209], ["O", 0.1232, 0.1439, 0.9816], ["Zr", 0.9413, 0.0944, 0.3914], ["O", 0.0058, 0.9551, 0.2703], ["O", 0.8378, 0.101, 0.7806], ["O", 0.8031, 0.5227, 0.5384], ["O", 0.3211, 0.0537, 0.5008], ["Zr", 0.8681, 0.4344, 0.9006], ["O", 0.5331, 0.4504, 0.6901], ["Zr", 0.7516, 0.2366, 0.0749], ["Zr", 0.6722, 0.0103, 0.826], ["Zr", 0.2059, 0.4852, 0.379], ["O", 0.0047, 0.5523, 0.9626], ["La", 0.0636, 0.3006, 0.1272], ["Zr", 0.1129, 0.8345, 0.3721], ["O", 0.2374, 0.31, 0.498], ["La", 0.7974, 0.4176, 0.3432], ["O", 0.061, 0.4783, 0.2628], ["La", 0.4942, 0.4208, 0.1559], ["O", 0.8186, 0.7695, 0.6225], ["La", 0.6388, 0.6296, 0.658], ["O", 0.8148, 0.6211, 0.2623], ["O", 0.3258, 0.8278, 0.0177], ["Zr", 0.8122, 0.2211, 0.6319], ["O", 0.0571, 0.6645, 0.6967], ["O", 0.6058, 0.9307, 0.6684], ["O", 0.3427, 0.5379, 0.5148], ["O", 0.2329, 0.6631, 0.3436], ["O", 0.4614, 0.1281, 0.271], ["O", 0.8894, 0.1982, 0.2402], ["Zr", 0.4019, 0.376, 0.5882], ["O", 0.4196, 0.2339, 0.7165], ["O", 0.9771, 0.7251, 0.4093], ["O", 0.98, 0.358, 0.7621], ["Zr", 0.6381, 0.1367, 0.3328], ["Zr", 0.295, 0.4939, 0.9096], ["La", 0.3076, 0.1892, 0.8932], ["O", 0.2712, 0.6685, 0.8287], ["O", 0.4552, 0.7455, 0.253], ["O", 0.2074, 0.8082, 0.5457], ["O", 0.1403, 0.1608, 0.7172], ["Zr", 0.1808, 0.9891, 0.631]]}, "structure_after_r2scan": {"lattice_angstrom": [[11.136, 0.083, 0.115], [0.083, 10.99, -0.023], [0.115, -0.023, 10.921]], "sites_fractional": [["Zr", 0.6831, 0.7032, 0.9768], ["O", 0.6562, 0.2966, 0.225], ["Zr", 0.2409, 0.6378, 0.6481], ["O", 0.4116, 0.7321, 0.6504], ["O", 0.6292, 0.7582, 0.4483], ["O", 0.6542, 0.8158, 0.1349], ["La", 0.4862, 0.9647, 0.1181], ["La", 0.4136, 0.8258, 0.4482], ["Zr", 0.0005, 0.0915, 0.8589], ["Zr", 0.0963, 0.3338, 0.6318], ["Zr", 0.6364, 0.6731, 0.2711], ["Zr", 0.4766, 0.0874, 0.6087], ["Zr", 0.9649, 0.6016, 0.1412], ["O", 0.2539, 0.4437, 0.7192], ["O", 0.3178, 0.3658, 0.2793], ["O", 0.7782, 0.9909, 0.3524], ["O", 0.7572, 0.3565, 0.75], ["O", 0.9735, 0.9599, 0.9854], ["La", 0.8358, 0.917, 0.1467], ["O", 0.5946, 0.5103, 0.3318], ["O", 0.4376, 0.3811, 0.9253], ["O", 0.5483, 0.7045, 0.8517], ["O", 0.1034, 0.7385, 0.1527], ["O", 0.6056, 0.591, 0.0968], ["Zr", 0.2923, 0.7161, 0.1655], ["O", 0.685, 0.3807, 0.9734], ["Zr", 0.9398, 0.6354, 0.5549], ["O", 0.2667, 0.8915, 0.2774], ["O", 0.8751, 0.429, 0.1073], ["Zr", 0.7286, 0.9058, 0.5212], ["O", 0.9039, 0.2387, 0.9701], ["O", 0.1513, 0.1591, 0.2801], ["O", 0.8477, 0.041, 0.557], ["O", 0.6833, 0.0741, 0.1503], ["O", 0.194, 0.3669, 0.9723], ["Zr", 0.4063, 0.8162, 0.829], ["O", 0.0779, 0.9943, 0.4831], ["O", 0.3344, 0.0912, 0.0672], ["O", 0.0868, 0.4991, 0.5269], ["O", 0.7821, 0.5985, 0.8463], ["Zr", 0.593, 0.3163, 0.8189], ["O", 0.6295, 0.1636, 0.9343], ["O", 0.3501, 0.9771, 0.7249], ["O", 0.4749, 0.2403, 0.4834], ["La", 0.1595, 0.9801, 0.1088], ["O", 0.8611, 0.7245, 0.0494], ["O", 0.7359, 0.2342, 0.4579], ["La", 0.9591, 0.7654, 0.8555], ["O", 0.7562, 0.8685, 0.8957], ["O", 0.5135, 0.9493, 0.9042], ["Zr", 0.3107, 0.1883, 0.3571], ["O", 0.6325, 0.1645, 0.69], ["O", 0.5692, 0.0052, 0.4579], ["O", 0.3297, 0.5593, 0.082], ["O", 0.0755, 0.9355, 0.7679], ["O", 0.9698, 0.2493, 0.5249], ["O", 0.121, 0.1418, 0.9805], ["Zr", 0.943, 0.0938, 0.3918], ["O", 0.0071, 0.9529, 0.2717], ["O", 0.8373, 0.0997, 0.7822], ["O", 0.8051, 0.5225, 0.5369], ["O", 0.3235, 0.0525, 0.5007], ["Zr", 0.8691, 0.4365, 0.9023], ["O", 0.5351, 0.4478, 0.6849], ["Zr", 0.7494, 0.2343, 0.0714], ["Zr", 0.6716, 0.0108, 0.8261], ["Zr", 0.2054, 0.4834, 0.3768], ["O", 0.0041, 0.557, 0.9592], ["La", 0.0601, 0.297, 0.1305], ["Zr", 0.1144, 0.8351, 0.3752], ["O", 0.2391, 0.3097, 0.4979], ["La", 0.795, 0.4164, 0.3421], ["O", 0.0636, 0.4784, 0.2592], ["La", 0.4971, 0.4229, 0.1528], ["O", 0.8179, 0.7675, 0.6216], ["La", 0.6407, 0.628, 0.655], ["O", 0.8143, 0.6221, 0.263], ["O", 0.3277, 0.8295, 0.0172], ["Zr", 0.8078, 0.2171, 0.6309], ["O", 0.0592, 0.6677, 0.691], ["O", 0.6077, 0.9316, 0.6687], ["O", 0.3391, 0.5374, 0.5128], ["O", 0.2306, 0.6615, 0.3416], ["O", 0.4639, 0.1249, 0.2721], ["O", 0.8895, 0.1982, 0.2424], ["Zr", 0.4008, 0.3767, 0.5886], ["O", 0.4189, 0.2346, 0.7175], ["O", 0.9802, 0.7245, 0.4078], ["O", 0.9847, 0.3702, 0.7656], ["Zr", 0.6386, 0.1358, 0.333], ["Zr", 0.2923, 0.4941, 0.9117], ["La", 0.3051, 0.19, 0.8958], ["O", 0.2724, 0.6694, 0.8299], ["O", 0.4548, 0.7447, 0.2534], ["O", 0.2108, 0.8097, 0.5457], ["O", 0.1368, 0.1614, 0.7169], ["Zr", 0.1832, 0.9903, 0.6311]]}, "run_times": ["r²SCAN and HSE06 on the channel in our DFT code, 2 runs (3 to 12 atoms): 8 to 30 s each on 16 vCPUs (AMD EPYC, Intel Xeon).", "melt, quench and vibrations of the glass with PET-MAD, 6 runs (97 atoms): 1,274 to 2,112 s each on 4 vCPUs (AMD EPYC, Intel Xeon).", "r²SCAN relaxation of the glass in our DFT code, 6 runs (97 atoms): 145 to 419 s each on 16 vCPUs (AMD EPYC).", "levels of the glass in our DFT code, once with HSE06 and twice with dielectric-dependent PBE0, 6 runs (97 atoms): 240 to 477 s each on 16 vCPUs (AMD EPYC, Intel Xeon).", "melt and quench of the film with PET-MAD, 16 runs (126 atoms): 1,556 to 3,026 s each on 4 vCPUs (AMD EPYC).", "relaxation of the sheet on the film with PET-MAD and D3, 16 runs (162 atoms): 496 to 998 s each on 4 vCPUs (AMD EPYC).", "r²SCAN+rVV10 relaxation of the stack in our DFT code, 16 runs (162 atoms): 68 to 155 s each on 16 vCPUs (AMD EPYC, Intel Xeon)."]}